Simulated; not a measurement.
{"formula": "TlTaS3", "space_group": "Pnma", "property": "relaxed structure and ground state", "method": {"name": "revPBE+D3", "program": "dft", "in_general": "The crystal is relaxed with density functional theory in a plane-wave PAW code, using revPBE+D3, with spin. That is revPBE, a GGA functional, with the D3(BJ) correction for dispersion forces. DFT starts from a learned potential's guess (PET-MAD or PET-OMat) where that lies near the starting structure, and from the starting structure too where the guess goes far. A few collinear magnetic orders are tried wherever a moment survives, and the relaxation keeps the starting symmetry unless such an order lowers it. All this is at 0 K, for perfectly ordered crystals, without zero-point energy, spin–orbit coupling or a Hubbard U.", "caveats": ["Spin–orbit coupling, which is left out, may narrow or close this gap. In our tests on 202 insulators with thallium, pooled over methods from PBE and r²SCAN to hybrids and G₀W₀, it took 0.15 eV off the gap in the median, and up to 1.0."]}, "values": {"volume_Å3_per_atom": 22.13, "density_g_per_cm3": 7.23, "formation_energy_eV_per_atom": -0.848, "band_gap_eV": 0.18, "least_direct_gap_eV": 0.23, "magnetic_order": "none"}, "structure": {"cell": {"a": 8.988, "b": 3.469, "c": 14.197}, "sites": [["Tl", "4c", 0.0382, 0.25, 0.1703], ["Ta", "4c", 0.3397, 0.25, 0.9296], ["S", "4c", 0.2388, 0.25, 0.7842], ["S", "4c", 0.3162, 0.25, 0.4997], ["S", "4c", 0.4701, 0.25, 0.1014]], "relaxed_in": "revPBE+D3", "starting_structure": "a measured one from the Crystallography Open Database", "before_relaxation": {"space_group": "Pnma", "cell": {"a": 9.228, "b": 3.503, "c": 14.209}, "sites": [["Tl", "4c", 0.0272, 0.25, 0.1708], ["Ta", "4c", 0.3393, 0.25, 0.9306], ["S", "4c", 0.2454, 0.25, 0.7854], ["S", "4c", 0.3105, 0.25, 0.5015], ["S", "4c", 0.4758, 0.25, 0.1]]}}, "measured": ["Measured at an unlisted temperature: a = 9.228 Å, b = 3.503 Å and c = 14.209 Å (Teske et al., Zeitschrift für anorganische und allgemeine Chemie 628, 1511, 2002; COD 1535386). The relaxed volume is 3.6% smaller. In the measured cell, the relaxed fractional coordinates put every atom within 0.11 Å of its measured place."], "notes_on_the_results": {"notes": ["Relaxed TlTaS₃: space group Pnma, 20 atoms in the primitive cell, 22.13 Å³ per atom, 7.23 g/cm³", "Neighbours: Tl has 8 S at 3.10 to 3.30 Å and 2 Tl at 3.47 Å. Ta has 6 S at 2.26 to 2.71 Å [TaS₆ octahedron, uneven bonds, angles 82 to 98°]. S1 has 1 Ta at 2.26 Å and 4 Tl at 3.10 Å. S2 has 2 Ta at 2.44 Å (91° apart) and 3 Tl (1 at 3.13 and 2 at 3.25 Å). S3 has 3 Ta (2 at 2.47 and 1 at 2.71 Å) and 1 Tl at 3.30 Å. The shortest Ta–Ta distance is 3.47 Å.", "Formation energy: −0.848 eV per atom, from hcp Tl (space group P6_3/mmc), bcc Ta (space group Im-3m) and orthorhombic S₈ (space group Fddd).", "Magnetism: no moments survive from a start with parallel spins.", "Band gap (revPBE+D3): 0.18 eV, indirect, from Γ to a point near k = (0.29, 0, 0). At their nearest, the two edges' k-points lie 0.20 Å⁻¹ apart. The least direct gap is 0.23 eV, at a point near k = (0.17, 0, 0). Spin–orbit coupling, which is left out, may narrow or close this gap. In our tests on 202 insulators with thallium, pooled over methods from PBE and r²SCAN to hybrids and G₀W₀, it took 0.15 eV off the gap in the median, and up to 1.0. Here k is in the reciprocal axes of the conventional cell."]}, "run_times": {"this_calculation": ["revPBE+D3 single point, 4 runs (20 atoms): from 6 s (36 k-points, light settings) to 18 s (128 k-points) on 4 vCPUs (AMD EPYC), summing to 43 s.", "revPBE+D3 relaxation, 2 runs (20 atoms): 8 s (84 k-points, 2 steps) and 12 s (42 k-points, 10 steps) on 16 vCPUs (AMD EPYC).", "revPBE+D3 single point with band energies (20 atoms, 60 k-points, bands at 88 k-points): 8 s on 16 vCPUs (AMD EPYC).", "revPBE+D3 single point with band energies, 3 runs (20 atoms, 60 k-points): from 9 s to 11 s (both of those: bands at 7 k-points) on 4 vCPUs (AMD EPYC), summing to 31 s.", "s-dftd3, D3 dispersion energies at several volumes (20 atoms): 1 s on 4 vCPUs (AMD EPYC).", "Together these used 12 vCPU-minutes."]}}